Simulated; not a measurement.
{"formula": "BaDyCuTe3", "space_group": "Cmcm", "property": "barrier to an ion's migration", "of": {"ion": "Cu", "charge": 1, "mechanism": "interstitial", "path": "the easiest that leads in all three directions"}, "method": {"name": "r²SCAN+rVV10 in a supercell, on paths from nudged elastic bands in the learned potential PET-OMat", "program": "Our DFT code, with UPET 0.3.1 and ASE 3.30 for the paths", "known_error": "For insulators' own interstitials we have compared only four barriers with measurements, and plain r²SCAN was 0.2 to 0.4 eV too low for F in three fluorites, and 0.06 for Ag in AgBr; the highest of those barriers is about 1.0 eV."}, "notes": ["The barrier is the least energy, above the lowest form of one isolated interstitial, at which the hops that were found join into one network in three directions. The energy to make the interstitial, its binding to other defects, and zero-point motion are left out.", "The supercell has 60 atoms and repeats every 11.3 Å, with the crystal's lattice held. The interstitial is made by adding Cu⁺, against a uniform background charge, so no polaron goes with it.", "The potential's own figures, the hops' lengths and the size corrections come from structures that the learned potential PET-OMat relaxed and DFT didn't. The potential was trained on PBE, and has no notion of charge.", "Each energy has its own size correction, for the strain between the defect and its periodic copies, which the potential finds in a cell of 240 atoms.", "The search follows a limited number of forms and hops, and can miss a lower path.", "Fixed settings of the search for hops, unless a run says otherwise: BFGS relaxes the defect's forms to 0.015 eV/Å or for 150 steps, whichever comes first. Each hop is first relaxed halfway along, in up to 5 of the roomiest ways past the atoms in between. Only hops that may bear on a barrier, and a few more, get a band, by one of those ways. Another way gets one only if its middle lies below that band's top, so a lower way can be missed. A band starts with 5 to 9 images between its ends, and has springs of 1 eV/Å² and the improved tangent. FIRE moves it to 0.3 eV/Å or for 25 steps, and then, with its top image climbing and looser limits for the others, to 0.04 eV/Å or for 80 steps. A band that passes a resting place is split there. A top image that hasn't settled is then moved on its own, by BFGS. A hop is given up if its ends relax to other places, if over 0.12 eV/Å is left on its top image, or if an atom jumps over 2.2 Å between images. In a larger cell BFGS relaxes each form and saddle to 0.01 eV/Å or for 110 steps, with a saddle kept from moving along its unstable mode, or along its band if none is found. It counts as lost there if its fastest atom's distance to one of its 4 nearest neighbours changes by over 0.3 Å. Any band still running 120 minutes into the search is stopped, and so is any relaxation at 180 minutes.", "Fixed settings of the denser bands in PET-OMat: up to 12 hops that still have no saddle, and may decide the easiest path or the barrier that was asked for, get such bands from two starts, and keep the lower. Those have 7 to 35 images between their ends, whatever number the run has set, and springs of 5 eV/Å². FIRE moves them whole for up to 250 steps, and only then do their top images climb, by BFGS. They are given up 220 minutes into the search, and in this potential the search's other two limits on time are 180 minutes longer than usual.", "Fixed settings of DFT's correction of a hop: it takes up to 10 quasi-Newton steps, which start from the potential's force constants and move no atom over 0.2 Å. They end once the next is predicted to change the energy by under 0.02 eV, or 0.06 after the last that is allowed, and that change is added. A saddle whose first forces reach 0.15 eV/Å (rms) is also tested by a step off it, if any step is left.", "The values leave out spin–orbit coupling.", "The remaining notes are on the crystal's structure and ground state.", "Dy is calculated as trivalent, with its 4f electrons held in the core, so their moment and levels are left out. Its PAW file is pslibrary's, regenerated with an added f projector that was set by agreement with VASP.", "r²SCAN+rVV10 puts Cu's and Ag's filled d levels too high, so such a compound's gap is typically 0.6 to 1.1 eV too narrow, and can close.", "With spin–orbit coupling a gap in r²SCAN+rVV10 is usually too narrow, so it needn't be nearer the real one than the gap without.", "The ground state's values with spin–orbit coupling are our DFT code's without it, plus the changes that VASP finds in r²SCAN, since our DFT code can't add it with our PAW files that hold 4f electrons in the core."], "caution": "Some of these results are doubtful; see the notes after them.", "structure": {"cell": {"a": 4.401, "b": 14.794, "c": 11.325}, "sites": [["Ba", "4c", 0, 0.2507, 0.25], ["Dy", "4a", 0, 0, 0], ["Cu", "4c", 0, 0.5331, 0.25], ["Te", "4c", 0, 0.9305, 0.25], ["Te", "8f", 0, 0.3628, 0.5609]], "relaxed_in": "r²SCAN+rVV10", "starting_structure": "a calculated one from the Materials Project"}, "values": {"barrier_in_all_three_directions_eV": 1.36, "hops_calculated_in_DFT": [{"between": "form A and form B", "length_Å": 3.07, "saddle_above_the_lowest_form_eV": 1.12}, {"between": "form A and form C", "atoms_move_in_step": false, "atoms_move_by_Å": [3.93, 1.29], "saddle_above_the_lowest_form_eV": 1.36}, {"between": "form A and form D", "length_Å": 3.1, "direction": "along ⟨012⟩", "saddle_above_the_lowest_form_eV": 1.36}, {"between": "form B and form B", "length_Å": 3.14, "direction": "in the bc plane", "saddle_above_the_lowest_form_eV": 1.5}], "neighbours_of_the_ion_that_moves_farthest": {"at_the_limiting_saddle": "2 Te at 2.41 Å and 1 Dy at 2.72 Å", "nearest_other_atom_there": "Ba at 2.97 Å", "nearest_Te_there_had_they_not_moved": "2.25 Å"}, "size_correction_in_the_barrier_eV": 0.03, "by_the_learned_potential_alone": {"barrier_in_all_three_directions_eV": 1.25, "energies_along_the_limiting_hop_without_size_correction_eV": [0.0, 0.26, 0.84, 1.22, 1.02, 0.77, 0.75, 0.72, 0.58], "limiting_hop_bows_by_Å": 0.7}}, "ground_state": {"method": "r²SCAN+rVV10", "program": "our DFT code", "energy_above_hull_meV_per_atom": 0, "magnetic_order_without_4f_moments": "none"}, "notes_on_the_results": {"notes": ["As the potential relaxes it, without DFT, the interstitial can rest in several forms. Form A is at (0.00, 0.18, 0.55), with 4 Te at 2.61 to 2.73 Å and 1 Dy at 2.95 Å. Form B, which is 0.19 eV higher, is at (0.50, 0.05, 0.62), with 4 Te at 2.53 to 2.75 Å, 2 Dy at 2.89 Å and 1 Cu at 2.35 Å. Form C, which is 0.64 eV higher, is a pair of Cu atoms 2.45 Å apart, in place of one on a site of Cu. Form D, which is 0.72 eV higher, is at (0.50, 0.58, 0.19), with 3 Te at 2.53 to 2.67 Å, 1 Dy at 2.80 Å, 1 Ba at 3.04 Å and 2 Cu at 2.50 Å.", "For the lowest interstitial and 2 of the other saddles, DFT's energy is that of a structure which the potential relaxed and DFT didn't, since DFT's forces on it were already small. The path also needs 3 other kinds of hop, with lower saddles, which this calculation left to the potential.", "On the potential's interstitial and saddle, r²SCAN+rVV10 found forces of 0.05 eV/Å (rms). Relaxing the saddle in r²SCAN+rVV10 moved atoms by up to 0.11 Å. That took 1 step for the saddle.", "Of 22 candidate hops, the potential has a finished band for 14. The search dropped 8 of the 22 beforehand, for lying over about 5 eV halfway or for sliding to another resting place. With no correction for the cell's size, it has the limiting hop's top at 1.22 eV. The lowest hops that this calculation left to the potential are one from form B to form B, in which 2 atoms move, but not in step, by 1.93 and 1.93 Å, with its top at 0.21 eV; one from form C to form D, in which 2 atoms move together, by 1.29 and 1.21 Å, at 0.73 eV; one from form B to form D, in which 2 atoms move together, by 2.40 and 1.93 Å, at 0.78 eV.", "The easiest path, which crosses the crystal along a, takes 0.77 eV, by a calculation that rests partly on structures which only the potential relaxed.", "To the potential this lattice is squeezed, with a mean pressure of 1.2 GPa, which can shift its own values.", "In the supercell the potential has 0.73 eV for the saddle that limits its own easiest path, and on the same structures, with no atom moved, a second potential, MACE-MPA-0, has 0.70 eV.", "The remaining notes are on the crystal's structure and ground state.", "The ground state's band edges weren't searched for again with spin–orbit coupling, so its gap with that may be too wide."]}, "run_times": {"this_property": ["The learned potential PET-OMat, relaxations and nudged elastic bands for an interstitial's hops, then single points of the smaller cell in MACE-MPA-0 (61 atoms, at least 14 paths, minima and saddles relaxed again with 241 atoms): 58 min on 16 vCPUs (AMD EPYC).", "The learned potential PET-OMat, finite-difference Hessian to precondition DFT's steps, 5 runs (61 atoms): 25 to 31 s each on 4 vCPUs, summing to 2.4 min.", "Our DFT code, r²SCAN+rVV10 single point, 7 runs (61 atoms, 4 k-points, charged cell): 22 to 70 s each on 16 vCPUs, summing to 5.8 min.", "Together these used 17 vCPU-hours."]}}